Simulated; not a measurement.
{"formula": "La3PdZn2", "space_group": "P4/mmm", "property": "Bader charges", "method": {"name": "r²SCAN, with Bader's analysis of the density", "program": "our DFT code", "known_error": "In our tests on over 100 crystals, our DFT code's and VASP's mean charges of an element differed by 0.01 e in the median, and by about 0.3 e at most, in perchlorates, where our DFT code's match a calculation with all the electrons."}, "notes": ["Sites are numbered by element in the order of the structure's list, and are given only where an element's atoms differ by 0.05 e or more.", "A Bader charge is not an oxidation state: in a salt it's usually smaller, and in an alloy it also counts how the atoms share the space.", "Our own script averages the atoms' charges, and gives any maximum of the density on a bond between two like atoms of a non-metal or metalloid to those atoms.", "Electrons between the atoms, as in an electride, count as an atom's unless the density has a maximum there."], "caution": "The crystal's structure or ground state is in some doubt; see the notes after the results.", "structure": {"cell": {"a": 3.752, "c": 11.024}, "sites": [["La", "1a", 0, 0, 0], ["La", "2g", 0, 0, 0.3397], ["Pd", "1d", 0.5, 0.5, 0.5], ["Zn", "2h", 0.5, 0.5, 0.1659]], "relaxed_in": "r²SCAN", "starting_structure": "a calculated one from the Alexandria database"}, "values": {"mean_charges_e": {"La": 1.22, "Pd": -1.47, "Zn": -1.1}, "charges_of_unlike_sites_e": {"La1": 1.12, "La2": 1.27}, "mean_basin_volumes_Å3": {"La": 24.5, "Pd": 28.3, "Zn": 26.7}}, "ground_state": {"method": "r²SCAN", "program": "our DFT code", "energy_above_hull_meV_per_atom": 24, "magnetic_order": "ferromagnetic", "kind_of_order_is_decided_in_this_method": false}, "notes_on_the_results": {"notes": ["The remaining notes are on the crystal's structure and ground state.", "The magnetic order is undecided, since the lowest states are too close to rank with confidence. DFT often gives a metal weak moments that the real one lacks, so this one's may not be real."]}, "run_times": {"this_property": ["Our DFT code, r²SCAN single point with Bader charges (6 atoms, 588 k-points, spin-polarised): 86 s on 4 vCPUs (AMD EPYC)."]}}